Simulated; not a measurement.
{"formula": "TmSb", "space_group": "Fm-3m", "property": "Seebeck coefficient against doping and temperature", "of": {"carriers": "holes"}, "method": {"name": "Boltzmann equation at a constant relaxation time, on HSE06's bands without spin–orbit coupling, as our own script fitted them to its levels and r²SCAN's", "program": "Our DFT code and BoltzTraP2 26.3.1", "known_error": "In our tests on five undoped semimetals at 300 K, it had the wrong sign in two, and missed the measured coefficients by 8 to 79 μV/K, while it gave another, Fe₂VAl, a false gap of about 1 eV. In later tests with our DFT code on ScAs and WSi₂, whose bands overlap by over 1 eV, it had the right signs, and missed their small coefficients by up to 7 μV/K. Our only test on a doped crystal whose bands overlap by over 0.1 eV in r²SCAN was Cu₃SbSe₄, which is really a semiconductor, and there it missed measured coefficients by up to 370 μV/K. Those tests were with spin–orbit coupling."}, "notes": ["Each mass is that of one parabolic band with as many holes and the same conductivity or Seebeck coefficient. Those are of the holes alone, and count the undoped crystal's own among them.", "While one sign of carrier conducts, the coefficient depends on how the relaxation time changes with energy, and not on its length. The second set of values has scattering in proportion to the density of states, which in doped crystals missed measurements by more, nearly always falling short, and sometimes had the wrong sign. Among undoped semimetals it had the measured sign in CoSi, NbP, NbAs, TaAs and ScAs, but on r²SCAN's bands not in Fe₂VAl.", "Doping only moves the Fermi level in the static crystal's bands, which is crude at 10²¹ per cm³. Phonon drag and polarons are left out, and whether the crystal can be so doped or so heated isn't calculated.", "The remaining notes are on the crystal's structure and ground state.", "Tm is calculated as trivalent, with its 4f electrons held in the core, so their moment and levels are left out. Its PAW file is pslibrary's, regenerated with an added f projector that was set by agreement with VASP.", "The ground state's values with spin–orbit coupling are our DFT code's without it, plus the changes that VASP finds in r²SCAN, since our DFT code can't add it with our PAW files that hold 4f electrons in the core."], "caution": "Some of these results are doubtful; see the notes after them.", "structure": {"cell": {"a": 6.083}, "sites": [["Tm", "4a", 0, 0, 0], ["Sb", "4b", 0.5, 0.5, 0.5]], "relaxed_in": "r²SCAN+rVV10", "starting_structure": "a measured one from the Crystallography Open Database"}, "values": {"net_doping_per_cm3": [1e+18, 1e+19, 1e+20, 1e+21], "seebeck_coefficient_microvolt_per_K": {"300 K": [-5, -5, -4, 4], "600 K": [-9, -9, -8, 8], "900 K": [-13, -13, -11, 12]}, "seebeck_coefficient_with_scattering_by_density_of_states_microvolt_per_K": {"300 K": [-2, -2, -1, 3], "600 K": [-3, -3, -3, 4], "900 K": [-4, -4, -3, 2]}, "conductivity_over_relaxation_time_1e18_per_ohm_m_s": {"300 K": [120, 120, 110, 110], "600 K": [120, 120, 120, 110], "900 K": [120, 120, 120, 120]}, "undoped_seebeck_coefficient_microvolt_per_K": {"300 K": -5, "600 K": -9, "900 K": -13}, "undoped_seebeck_coefficient_with_scattering_by_density_of_states_microvolt_per_K": {"300 K": -2, "600 K": -3, "900 K": -4}, "undoped_conductivity_over_relaxation_time_1e18_per_ohm_m_s": {"300 K": 120, "600 K": 120, "900 K": 120}, "undoped_carriers_of_each_sign_per_cm3": {"300 K": 4.3e+20, "600 K": 4.4e+20, "900 K": 4.6e+20}, "fermi_level_below_the_valence_band_top_eV": {"300 K": [0.64, 0.65, 0.67, 0.94], "600 K": [0.64, 0.65, 0.67, 0.94], "900 K": [0.65, 0.65, 0.68, 0.94]}, "conductivity_mass_in_electron_masses": {"300 K": [0.22, 0.22, 0.22, 0.29], "600 K": [0.22, 0.22, 0.23, 0.29], "900 K": [0.23, 0.23, 0.23, 0.3]}, "seebeck_mass_in_electron_masses": {"300 K": [0.33, 0.33, 0.34, 0.43], "600 K": [0.33, 0.34, 0.34, 0.42], "900 K": [0.34, 0.34, 0.35, 0.42]}, "highest_power_factor_over_relaxation_time_1e10_W_per_m_K2_s": {"300 K": 0.18, "600 K": 0.79, "900 K": 1.7}, "doping_at_that_power_factor_per_cm3": {"300 K": 1e+21, "600 K": 1e+21, "900 K": 1e+21}, "seebeck_coefficient_at_that_power_factor_microvolt_per_K": {"300 K": 4, "600 K": 8, "900 K": 12}, "overlap_of_these_bands_eV": 1.04}, "ground_state": {"method": "r²SCAN+rVV10", "program": "our DFT code", "energy_above_hull_meV_per_atom": 0, "magnetic_order_without_4f_moments": "none"}, "notes_on_the_results": {"notes": ["The bands are r²SCAN's, corrected by a fit to HSE06's own levels at 58 k-points. Near the edges the fit misses a point that is left out of it by about 1 meV, on average.", "The bands have an overlap of 1.04 eV, against an overlap of 1.04 eV in r²SCAN. A narrow gap or an overlap can change much with the method, and these results with it. The 4f electrons of Tm are held in the core. That leaves out their moments, which would scatter the carriers, and their levels, which may lie in the gap and trap them.", "Within 0.3 eV of their top, the valence bands have maxima at Γ (one valley, shared by 3 bands).", "These bands leave out spin–orbit coupling, which our DFT code can't give with the PAW files that we made to hold 4f in the core. It would change the coefficient wherever it splits or moves a band's edge, and may well split the holes', which several bands share. In VASP's r²SCAN, the bands have an overlap of 1.34 eV with it, and an overlap of 1.04 eV without.", "BoltzTraP2 interpolated the bands from 579 k-points that symmetry leaves distinct, and misses further points in and around the overlap by about 2 meV.", "If the real crystal has a gap, even HSE06 may leave it too narrow or closed, since the structure was relaxed without one, which can move the bonds that set it.", "The undoped crystal's own electrons and holes change the coefficient by 10 μV/K or more up to 10²⁰ per cm³ at 300 K, up to 10²¹ at 600 K and up to 10²¹ at 900 K, and the second set's often at heavier doping and lower temperature too. Those values, of which some even have their sign reversed, hang on the overlap, and on giving electrons and holes the same relaxation time.", "The undoped values hang on the overlap, and the coefficient above all on the assumption that electrons and holes have the same relaxation time.", "The highest power factor is sought among the dopings of 10¹⁷ to 10²¹ per cm³ that give the coefficient the carriers' own sign, and leave the Fermi level within 0.5 eV of the overlap. At 300, 600 and 900 K it is still rising at one of those limits. At 300, 600 and 900 K its coefficient is under 100 μV/K in size, so the carriers' own conduction of heat would leave a poor thermoelectric."]}, "run_times": {"this_property": ["Our DFT code, r²SCAN single point, 2 runs (2 atoms): 4 s (6×6×6 k-mesh) and 6 s (16×16×16 k-mesh) on 4 vCPUs (AMD EPYC).", "Our DFT code, r²SCAN single point with band energies, 7 runs (2 atoms): from 6 s (9×9×9 k-mesh, bands at 132 k-points) to 8 s (1,024 k-points, bands at 240 k-points) on 4 vCPUs, summing to 45 s.", "Gaussian-process model of a hybrid's correction to the bands, 3 runs: 2 s each on 4 vCPUs (AMD EPYC), summing to 6 s.", "Our DFT code, HSE06 single point with band energies, 2 runs (2 atoms, 5×5×5 k-mesh, light settings): 40 s (bands at 20 k-points) and 68 s (bands at 28 k-points) on 16 vCPUs (AMD EPYC).", "BoltzTraP2, band interpolation and Boltzmann transport (2 atoms, 6 bands, 579 irreducible k-points): 35 s on 4 vCPUs (AMD EPYC).", "BoltzTraP2, band interpolation and search for valleys (2 atoms, 6 bands, 579 irreducible k-points): 38 s on 4 vCPUs (AMD EPYC).", "Together these used 38 vCPU-minutes."]}}